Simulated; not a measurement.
{"formula": "Sc2HfZrN4", "space_group": "P2/m", "property": "relaxed structure and formation energy", "method": {"name": "r²SCAN", "program": "dft", "known_error": "On compounds other than oxides and halides in our tests, it missed measured formation enthalpies by 0.06 eV per atom and volumes by 1.6% on average. Its competing phases and elements may have used any of our builds. Put on one zero, their energies agreed within 0.13 meV per atom in nine of ten, but about one magnetic run in fifty ended in another state."}, "notes": ["A learned potential took the relaxation's first steps, and DFT finished it. No distortion of lower symmetry was looked for, except any that an order of spins or orbitals brings, so the crystal may be unstable against one.", "The values with spin–orbit coupling rest on a further run, with no atom moved. All the others leave it out.", "The hull is built from a list of measured and predicted phases of these elements, in the same method. Most of those were relaxed by a learned potential and then loosely by DFT, which in a few left the potential's cell as it was.", "In our tests the cohesive energies of 22 transition metals missed by 0.4 eV per atom on average, and a compound carries its elements' errors in proportion.", "The states at the Fermi level are averaged over about 0.1 eV.", "A label such as Sc1 counts that element's sites, in the structure's order.", "The formation energy is relative to hcp Sc (ferromagnetic in r²SCAN, unlike the real metal; the moments lower that metal by about 40 meV per Sc atom), hcp Hf, ω-Zr (lower in r²SCAN than its usual form) and N₂ molecules.", "Our list of phases has no other structure of this formula, so none was compared."], "structure": {"cell": {"a": 5.545, "b": 3.199, "c": 5.543, "beta": 109.47}, "sites": [["Sc", "1a", 0, 0, 0], ["Sc", "1e", 0.5, 0.5, 0], ["Hf", "1f", 0, 0.5, 0.5], ["Zr", "1g", 0.5, 0, 0.5], ["N", "2m", 0.2457, 0, 0.7465], ["N", "2n", 0.2471, 0.5, 0.2513]], "relaxed_in": "r²SCAN", "before_relaxation": {"source": "a calculated one from the Alexandria database", "space_group": "P2/m", "cell": {"a": 5.57, "b": 3.213, "c": 5.573, "beta": 109.46}, "sites": [["Sc", "1a", 0, 0, 0], ["Sc", "1e", 0.5, 0.5, 0], ["Hf", "1f", 0, 0.5, 0.5], ["Zr", "1g", 0.5, 0, 0.5], ["N", "2m", 0.245, 0, 0.7465], ["N", "2n", 0.2451, 0.5, 0.2501]]}}, "values": {"formation_energy_eV_per_atom": -2.102, "energy_above_hull_meV_per_atom": 10, "cohesive_energy_eV_per_atom": 7.01, "band_gap_eV": 0.0, "states_at_fermi_level_per_eV_per_atom": 0.23, "unenhanced_sommerfeld_coefficient_mJ_per_K2_per_mol_of_atoms": 0.54, "density_g_per_cm3": 7.45, "volume_Å3_per_atom": 11.59, "magnetic_order": "none", "formation_energy_with_spin_orbit_eV_per_atom": -2.101, "band_gap_with_spin_orbit_eV": 0.0, "states_at_fermi_level_with_spin_orbit_per_eV_per_atom": 0.23, "dimensions_of_bonding": 3, "is_polar": false, "nearest_neighbours_Å": {"Hf–N": 2.24, "Sc–N": 2.26, "Zr–N": 2.27}, "neighbours": {"Sc1": "6 N at 2.26 Å, 6 Sc at 3.20 Å, 4 Hf at 3.20 Å and 2 Zr at 3.20 Å [ScN₆ octahedron]", "Sc2": "6 N at 2.28 Å, 6 Sc at 3.20 Å, 4 Zr at 3.20 Å and 2 Hf at 3.20 Å [ScN₆ octahedron]", "Hf": "6 N (2 at 2.24 and 4 at 2.25 Å), 2 Hf at 3.20 Å, 6 Sc at 3.20 Å and 4 Zr at 3.20 Å [HfN₆ octahedron]", "Zr": "6 N at 2.27 Å, 2 Zr at 3.20 Å, 6 Sc at 3.20 Å and 4 Hf at 3.20 Å [ZrN₆ octahedron]", "N1": "2 Hf at 2.25 Å, 3 Sc (1 at 2.26 and 2 at 2.28 Å) and 1 Zr at 2.27 Å", "N2": "1 Hf at 2.24 Å, 3 Sc (2 at 2.26 and 1 at 2.28 Å) and 2 Zr at 2.27 Å"}, "lowest_mixture_of_other_formulas": [{"formula": "Sc5Hf3N8", "space_group": "R-3m", "share_of_atoms": 0.5, "formation_energy_eV_per_atom": -2.153, "structure_is_from": "Alexandria"}, {"formula": "ScZrN2", "space_group": "P4/mmm", "share_of_atoms": 0.375, "formation_energy_eV_per_atom": -2.106, "structure_is_from": "OQMD"}, {"formula": "HfZrN2", "space_group": "P6_3/mmc", "share_of_atoms": 0.125, "formation_energy_eV_per_atom": -1.97, "structure_is_from": "Alexandria"}], "energy_above_that_mixture_meV_per_atom": 10}, "notes_on_the_results": {"notes": ["Through its 6 N, Sc1 shares edges with 6 Sc, 4 Hf and 2 Zr, and corners with 6 Zr. Through its 6 N, Sc2 shares edges with 6 Sc, 2 Hf and 4 Zr, and corners with 6 Hf. Through its 6 N, Hf shares edges with 6 Sc, 2 Hf and 4 Zr, and corners with 6 Sc. Through its 6 N, Zr shares edges with 6 Sc, 4 Hf and 2 Zr, and corners with 6 Sc.", "No lower state came from starting with parallel spins."]}, "run_times": {"relaxation_and_ground_state": ["The learned potential PET-MAD, first guess at the structure, which DFT may not use (8 atoms): 17 s on 4 vCPUs (AMD EPYC).", "r²SCAN single point, 4 runs (8 atoms): from 12 s (96 k-points, spin-polarised) to 17 s (336 k-points, spin-polarised, light settings) on 4 vCPUs (AMD EPYC), summing to 53 s.", "r²SCAN single point (8 atoms, 972 k-points): 8 s on 16 vCPUs (AMD EPYC).", "r²SCAN relaxation, 2 runs (8 atoms, 5 steps): 8 s (384 k-points) and 16 s (972 k-points) on 16 vCPUs (AMD EPYC).", "r²SCAN single point with band energies (8 atoms, 432 k-points, bands at 636 k-points): 11 s on 16 vCPUs (AMD EPYC).", "r²SCAN single point with density of states (8 atoms, 250 k-points, 2,000-point k-mesh for the density of states): 8 s on 16 vCPUs (AMD EPYC).", "r²SCAN+SOC single point with density of states (8 atoms, 250 k-points, 2,000-point k-mesh for the density of states): 29 s on 16 vCPUs (AMD EPYC).", "Together these used 26 vCPU-minutes."]}}